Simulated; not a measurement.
{"formula": "LaY6Sc", "space_group": "P4/mmm", "property": "relaxed structure and formation energy", "method": {"name": "r²SCAN", "program": "dft", "known_error": "On alloys and other crystals with few anions or none in our tests, it missed measured formation enthalpies by 0.05 eV per atom and volumes by 1.5% on average. Its competing phases and elements may have used any of our builds. Put on one zero, their energies agreed within 0.13 meV per atom in nine of ten, but about one magnetic run in fifty ended in another state."}, "notes": ["A learned potential took the relaxation's first steps, and DFT finished it. No distortion of lower symmetry was looked for, except any that an order of spins or orbitals brings, so the crystal may be unstable against one.", "The hull is built from a list of measured and predicted phases of these elements, in the same method. Most of those were relaxed by a learned potential and then loosely by DFT, which in a few left the potential's cell as it was.", "In our tests the cohesive energies of 22 transition metals missed by 0.4 eV per atom on average, and a compound carries its elements' errors in proportion.", "The states at the Fermi level are averaged over about 0.1 eV.", "A label such as Y1 counts that element's sites, in the structure's order.", "The formation energy is relative to double hcp La, hcp Y (ferromagnetic in r²SCAN, unlike the real metal; the moments lower that metal by about 40 meV per Y atom) and hcp Sc (ferromagnetic in r²SCAN, unlike the real metal; the moments lower that metal by about 40 meV per Sc atom).", "Our list of phases has no other structure of this formula, so none was compared.", "r²SCAN can give a metal moments that are too large, or that the real one lacks, and can choose the wrong order."], "structure": {"cell": {"a": 5.229, "c": 9.687}, "sites": [["La", "1a", 0, 0, 0], ["Y", "1c", 0.5, 0.5, 0], ["Y", "1d", 0.5, 0.5, 0.5], ["Y", "4i", 0, 0.5, 0.2556], ["Sc", "1b", 0, 0, 0.5]], "relaxed_in": "r²SCAN", "before_relaxation": {"source": "a calculated one from the Alexandria database", "space_group": "P4/mmm", "cell": {"a": 5.044, "c": 10.043}, "sites": [["La", "1a", 0, 0, 0], ["Y", "1c", 0.5, 0.5, 0], ["Y", "1d", 0.5, 0.5, 0.5], ["Y", "4i", 0, 0.5, 0.2594], ["Sc", "1b", 0, 0, 0.5]]}}, "values": {"formation_energy_eV_per_atom": 0.066, "energy_above_hull_meV_per_atom": 66, "cohesive_energy_eV_per_atom": 4.02, "band_gap_eV": 0.0, "states_at_fermi_level_per_eV_per_atom": 1.09, "unenhanced_sommerfeld_coefficient_mJ_per_K2_per_mol_of_atoms": 2.57, "density_g_per_cm3": 4.5, "volume_Å3_per_atom": 33.11, "magnetic_order": "antiferromagnetic", "kind_of_order_is_decided_in_this_method": true, "net_moment_μB_per_formula_unit": 0.0, "dimensions_of_bonding": 3, "is_polar": false, "nearest_neighbours_Å": {"Y–Sc": 3.53, "Y–Y": 3.53, "La–Y": 3.6}, "neighbours": {"La": "12 Y (8 at 3.60 and 4 at 3.70 Å) [cuboctahedron]", "Y1": "8 Y at 3.60 Å and 4 La at 3.70 Å [cuboctahedron]", "Y2": "8 Y at 3.53 Å and 4 Sc at 3.70 Å [cuboctahedron]", "Y3": "8 Y (2 at 3.53, 2 at 3.60 and 4 at 3.70 Å), 2 Sc at 3.53 Å and 2 La at 3.60 Å [cuboctahedron]", "Sc": "12 Y (8 at 3.53 and 4 at 3.70 Å) [cuboctahedron]"}, "lowest_mixture_of_other_formulas": [{"formula": "Y", "share_of_atoms": 0.75}, {"formula": "La", "share_of_atoms": 0.125}, {"formula": "Sc", "share_of_atoms": 0.125}], "energy_above_that_mixture_meV_per_atom": 66}, "run_times": {"relaxation_and_ground_state": ["The learned potential PET-MAD, first guess at the structure, which DFT may not use (8 atoms): 10 s on 4 vCPUs (AMD EPYC).", "r²SCAN single point (8 atoms, 75 k-points, spin-polarised): 45 s on 4 vCPUs (AMD EPYC).", "r²SCAN single point, 2 runs (16 atoms, 96 k-points, spin-polarised, light settings): 74 to 85 s each on 16 vCPUs (AMD EPYC).", "r²SCAN relaxation, 2 runs (spin-polarised, 5 steps): 22 s (8 atoms, 150 k-points) and 38 s (16 atoms, 72 k-points) on 16 vCPUs (AMD EPYC).", "r²SCAN single point, 13 runs (8 atoms): from 13 s (192 k-points, light settings) to 53 s (384 k-points, spin-polarised) on 4 vCPUs (AMD EPYC), summing to 6.8 min.", "r²SCAN single point, 13 runs (16 atoms, spin-polarised): from 22 s (98 k-points, light settings) to 94 s (96 k-points, light settings) on 16 vCPUs (AMD EPYC), summing to 11 min.", "r²SCAN single point with band energies (16 atoms, 196 k-points, bands at 62 k-points, spin-polarised): 61 s on 16 vCPUs (AMD EPYC).", "Together these used 4.6 vCPU-hours."]}}